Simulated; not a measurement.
{"formula": "Ca2Al2Hf2O9", "space_group": "Pbcn", "property": "point defect", "of": {"defect": "F on O's site", "site": ["O", "8d", 0.0125, 0.2318, 0.9266]}, "method": {"name": "HSE06 supercell at one k-point, with the atoms held where r²SCAN left them after a search in PBEsol, and corrected for its size", "program": "VASP 6.6.1, with our DFT code for the band gap and the permittivities, and pydefect 0.10.1 for the correction"}, "notes": ["Only the nearest neighbours are listed, so longer bonds may be left out.", "The remaining notes are on the crystal's structure and ground state.", "The gap in r²SCAN is typically 20 to 30% too narrow, by our tests."], "caution": "Some of these results are doubtful; see the notes after them.", "structure": {"cell": {"a": 9.074, "b": 5.53, "c": 14.904}, "sites": [["Ca", "8d", 0.0643, 0.1392, 0.1442], ["Al", "8d", 0.1586, 0.3073, 0.528], ["Hf", "8d", 0.1537, 0.3587, 0.8326], ["O", "4c", 0, 0.4816, 0.25], ["O", "8d", 0.0125, 0.2318, 0.9266], ["O", "8d", 0.1636, 0.3108, 0.4095], ["O", "8d", 0.1645, 0.0309, 0.7724], ["O", "8d", 0.2279, 0.4227, 0.0723]], "relaxed_in": "r²SCAN", "starting_structure": "a guess, made by putting other elements into another crystal's structure, and relaxing or resizing it with learned potentials"}, "values": {"host_band_gap_eV": 6.84, "stable_charges": [1, -1], "further_charges_may_be_stable": true, "transition_levels": [{"charges": "+1/-1", "above_valence_band_eV": 5.79, "below_conduction_band_eV": 1.06}]}, "ground_state": {"method": "r²SCAN", "program": "our DFT code", "energy_above_hull_meV_per_atom": 0, "magnetic_order": "none"}, "notes_on_the_results": {"notes": ["Charges from +1 to −3 were calculated, in a supercell of 120 atoms whose images lie 10.6 Å apart. There, at one mean-value k-point, away from Γ, VASP relaxed 22 defect structures with PBEsol, and then, with r²SCAN, the best at each charge that the defect held. A relaxation stops, often at its first step in the second functional, once it is predicted to gain under 4 meV more in the first or 8 meV in the second, and that gain is counted. One that runs out of steps may have up to 50 meV left. The size correction (after Kumagai and Oba) uses a static permittivity of 10.1 to 13.8 by axis. Of three sites it is on the one that is lowest at a charge of +1, by 0.02 and 0.48 eV in PBEsol. Its other charges were started only there, and on another site its levels may differ. Of the five sites that O has, only three were calculated.", "VASP then ran HSE06 on five of the defect's structures and on the perfect cell, with the atoms held. Those are the states that were stable in r²SCAN or might become so, and the hybrid hasn't tested any other charge. The valence-band top is the perfect cell's highest level, moved by r²SCAN's step from its k-point to the true top, and the gap of 6.8 eV is HSE06's by our DFT code. These values leave out spin–orbit coupling, which hardly changes the ground state's gap.", "The study in r²SCAN has these doubts. A charge more negative than −1 would be unusual for this defect, and isn't counted. Its last electrons may be trapped on the host's atoms beside it. By this method an electron also traps itself in the perfect crystal, by 0.68 eV, so no more than the rest of its depth binds it to the defect. Whether a charge more negative than −1 is stable isn't known, since that turns on an energy that this method can't give. The hybrid ran only on its structures, so a level beside a charge of −2 isn't settled here either.", "As the Fermi level rises through the gap, the defect's charge seems to go from +1 to −1, then −2, then −3. (+1/−1) lies 5.79 eV above the valence-band top and 1.06 eV below the conduction-band bottom. It takes more than one electron at once (negative U), and there the charge 0 lies 0.37 eV higher. (−1/−2) isn't settled, and came out 6.41 eV above the valence-band top and 0.43 eV below the conduction-band bottom. (−2/−3) isn't settled, and came out 6.53 eV above the valence-band top and 0.32 eV below the conduction-band bottom.", "Counting from the valence-band top, the study from r²SCAN's energies, in the same gap, has (+1/0) at 5.60 eV; (0/−1) unsettled at 5.92 eV; (−1/−2) at 6.32 eV; (−2/−3) at 6.49 eV. That study's energy at a charge of 0 isn't plain r²SCAN's, whose self-interaction tends to spread a carrier. The trapped electron's energy is taken from its orbital, as calculated in the same structure without that carrier. Not all of that study's levels are settled.", "At a charge of +1, it has 1 Al at 1.80 Å, 1 Hf at 2.24 Å and 1 Ca at 2.60 Å, where O had 1 Al at 1.74 Å, 1 Hf at 2.02 Å and 1 Ca at 2.41 Å. At a charge of −1, it has 1 Al at 1.99 Å and 2 Ca at 2.39 Å, where O had 1 Al at 1.74 Å, 1 Hf at 2.02 Å and 1 Ca at 2.41 Å (of which 1 Hf is now 3.11 Å away), and lies 1.3 Å off the site. At a charge of −2, with one unpaired electron and 57% of the atoms' spin on one Hf, it has 2 Al at 2.03 to 2.48 Å, 2 Ca at 2.36 to 2.40 Å and 1 Hf at 2.92 Å, where O had 1 Al at 1.74 Å, 1 Hf at 2.02 Å and 1 Ca at 2.41 Å, and lies 1.3 Å off the site. At a charge of −3, it has 2 Al at 2.07 to 2.52 Å, 2 Ca at 2.32 to 2.48 Å and 1 Hf at 2.74 Å, where O had 1 Al at 1.74 Å, 1 Hf at 2.02 Å and 1 Ca at 2.41 Å, and lies 1.2 Å off the site.", "With self-interaction taken out, the study in r²SCAN traps an electron 1.25 eV from the conduction-band bottom, at a charge of 0. Methods can differ by half an eV or more on such a carrier, even on one structure.", "HSE06 often makes so wide a gap too narrow, by a few tenths of an eV or, in the widest, by over 2 eV, so levels may lie further from one edge or both than is given, and one just inside the true gap may be missed."], "on_the_method": {"known_error": "Twenty donors' levels were 0.13 eV from measured ones on average, but the eight deeper than 0.1 eV were 0.3 off and the worst 1.2."}}, "run_times": {"this_property": ["Our DFT code, HSE06 single point with band energies (60 atoms, 8 k-points, bands at 2 k-points): 2.5 min on 32 vCPUs (AMD EPYC).", "Our DFT code, r²SCAN single point with band energies (60 atoms, 30 k-points, bands at 4 k-points): 24 s on 16 vCPUs (Intel Xeon).", "Our DFT code, r²SCAN DFPT Γ-point phonons, permittivity and Born charges with their ground state (60 atoms, 12 k-points, further k-points of its own for the field's response): 6.5 min on 16 vCPUs (Intel Xeon).", "pydefect, finite-size charge corrections, 34 runs: 2 to 5 s each on 4 vCPUs, summing to 89 s.", "Its runs, timed or not, include those on the perfect crystal, and the semilocal search for the defect's structures."]}}